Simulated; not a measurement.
{"formula": "LiTl2Os3O12", "space_group": "R-3m", "property": "relaxed structure and formation energy", "method": {"name": "r²SCAN", "program": "our DFT code", "known_error": "On oxides and halides in our tests, it missed measured formation enthalpies by 0.07 eV per atom and volumes by 1% on average. Its competing phases and elements may have used any of our builds. Put on one zero, their energies agreed within 0.13 meV per atom in nine of ten, but about one magnetic run in fifty ended in another state."}, "notes": ["The values with spin–orbit coupling rest on a further run, with no atom moved. All the others leave it out. In our tests on six compounds, our DFT code and VASP differed by 0.01 eV per atom on average in the coupling's effect on the formation energy.", "The hull is built from a list of measured and predicted phases of these elements, in the same method. Most of those were relaxed by a learned potential and then loosely by DFT, which in a few left the potential's cell as it was.", "In our tests the cohesive energies of 22 transition metals missed by 0.4 eV per atom on average, and a compound carries its elements' errors in proportion.", "Without spin–orbit coupling, which lowers free atoms of Tl, Pb, Bi and Po, the cohesive energy is too high.", "The states at the Fermi level are averaged over about 0.1 eV.", "A label such as O1 counts that element's sites, in the structure's order.", "The formation energy is relative to bcc Li, hcp Tl, hcp Os and O₂ molecules.", "Our list of phases has no other structure of this formula, so none was compared."], "structure": {"cell": {"a": 7.165, "c": 17.634}, "sites": [["Li", "3a", 0, 0, 0], ["Tl", "6c", 0, 0, 0.3916], ["Os", "9d", 0.5, 0, 0.5], ["O", "18h", 0.1245, 0.8755, 0.9285], ["O", "18h", 0.1299, 0.8701, 0.1906]], "relaxed_in": "r²SCAN", "before_relaxation": {"source": "a calculated one from the Alexandria database", "space_group": "R-3m", "cell": {"a": 7.256, "c": 18.16}, "sites": [["Li", "3a", 0, 0, 0], ["Tl", "6c", 0, 0, 0.3945], ["Os", "9d", 0.5, 0, 0.5], ["O", "18h", 0.1238, 0.8762, 0.9271], ["O", "18h", 0.1302, 0.8698, 0.1904]]}}, "values": {"formation_energy_eV_per_atom": -1.104, "energy_above_hull_meV_per_atom": 58, "cohesive_energy_eV_per_atom": 4.67, "band_gap_eV": 0.0, "states_at_fermi_level_per_eV_per_atom": 0.13, "unenhanced_sommerfeld_coefficient_mJ_per_K2_per_mol_of_atoms": 0.31, "density_g_per_cm3": 7.49, "volume_Å3_per_atom": 14.52, "magnetic_order": "none", "formation_energy_with_spin_orbit_eV_per_atom": -1.083, "band_gap_with_spin_orbit_eV": 0.0, "states_at_fermi_level_with_spin_orbit_per_eV_per_atom": 0.17, "dimensions_of_bonding": 3, "is_polar": false, "nearest_neighbours_Å": {"Os–O": 1.76, "Li–O": 1.99, "Tl–O": 2.93}, "neighbours": {"Li": "6 O at 1.99 Å [LiO₆ octahedron, angles 84 to 96°]", "Tl": "9 O (3 at 2.93, 3 at 3.44 and 3 at 3.46 Å) [6 more O at 3.63 Å]", "Os": "6 O (2 at 1.76 and 4 at 1.93 Å) [OsO₆ octahedron]", "O1": "1 Os at 1.76 Å, 1 Li at 1.99 Å and 1 Tl at 3.46 Å", "O2": "2 Os at 1.93 Å (136° apart) and 2 Tl at 2.93 and 3.44 Å"}, "shortest_distances_of_other_pairs_Å": {"Os–Os": 3.58, "Li–Os": 3.59, "Tl–Tl": 3.82}, "lowest_mixture_of_other_formulas": [{"formula": "Tl2OsO5", "space_group": "P6_3/m", "share_of_atoms": 0.444, "formation_energy_eV_per_atom": -1.019, "structure_is_by_analogy": true}, {"formula": "LiOs2O6", "space_group": "P321", "share_of_atoms": 0.292, "formation_energy_eV_per_atom": -1.347, "structure_is_from": "Alexandria"}, {"formula": "OsO4", "space_group": "C2/c", "share_of_atoms": 0.208, "formation_energy_eV_per_atom": -1.023, "structure_is_from": "the Materials Project"}, {"formula": "Li5OsO6", "space_group": "C2/m", "share_of_atoms": 0.056, "formation_energy_eV_per_atom": -1.854, "structure_is_from": "the Materials Project"}], "energy_above_that_mixture_meV_per_atom": 58}, "notes_on_the_results": {"notes": ["DFT reaches this structure both by itself and after a learned potential has taken the relaxation's first steps. No distortion of lower symmetry was looked for, except any that an order of spins or orbitals brings, so the crystal may be unstable against one.", "Through its 6 O, Li shares corners with 6 Tl and 6 Os. Through its 9 O, Tl shares a face with 1 Tl, edges with 6 Os, and corners with 3 Li and 3 Os. Through its 6 O, Os shares edges with 4 Tl, and corners with 2 Li, 2 Tl and 4 Os (Os–O–Os 136°).", "No lower state came from starting with parallel or opposed spins."]}, "run_times": {"relaxation_and_ground_state": ["The learned potential PET-MAD, first guess at the structure, which DFT may not use (18 atoms): 18 s on 4 vCPUs (AMD EPYC).", "Our DFT code, r²SCAN single point, 7 runs (18 atoms): from 8 s (128 k-points, light settings) to 29 s (5×5×5 k-mesh, spin-polarised, light settings) on 4 vCPUs (Intel Xeon), summing to 2.1 min.", "Our DFT code, r²SCAN single point, 5 runs (spin-polarised, light settings): from 6 s to 49 s (both of those: 36 atoms, 64 k-points) on 16 vCPUs, summing to 2.5 min.", "Our DFT code, r²SCAN relaxation, 5 runs (18 atoms): from 8 s (4×4×4 k-mesh, 5 steps) to 17 s (4×4×4 k-mesh, spin-polarised, 7 steps) on 16 vCPUs (Intel Xeon), summing to 67 s.", "Our DFT code, r²SCAN single point with band energies (18 atoms, 6×6×6 k-mesh, bands at 101 k-points): 17 s on 16 vCPUs (Intel Xeon).", "Our DFT code, r²SCAN single point with density of states (18 atoms, 4×4×4 k-mesh, 8×8×8 k-mesh for the density of states): 5 s on 16 vCPUs (AMD EPYC).", "Our DFT code, r²SCAN+SOC single point with density of states (18 atoms, 4×4×4 k-mesh, 8×8×8 k-mesh for the density of states): 22 s on 16 vCPUs (Intel Xeon).", "Together these used 78 vCPU-minutes."]}}